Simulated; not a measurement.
{"formula": "CsFe2P5O16", "space_group": "Pc", "property": "electric field gradients and quadrupole couplings", "method": {"name": "r²SCAN+U (U = 2.5 eV on Fe)", "program": "dft", "known_error": "In our tests on 74 crystals, none a known magnet or with a U, 83 quadrupole couplings lay typically 10% from the measured ones, but small ones can be far off, and in four salts with nearly degenerate d orbitals Fe's Mössbauer splittings were mostly 1.6 to 3 times too large."}, "notes": ["The gradients are for atoms at rest. Vzz is the tensor's principal value of largest size. A coupling is the size of eQVzz/h, for the isotope's tabulated quadrupole moment Q (Stone, IAEA, INDC(NDS)-0833, 2021). A site's number counts its element's sites in the structure's order.", "The gradients are those of the magnetic state, whose order, uneven filling of the orbitals or slight distortion can give a site a gradient or an asymmetry that the structure's symmetry forbids. Where it makes a site's atoms differ, the largest is given. An NQR line leaves out the hyperfine field of that order, which would split it.", "The remaining notes are on the crystal's structure and ground state.", "In our tests on oxides, the gap in r²SCAN with a U missed measured ones by 0.5 eV on average, and was about as often too wide as too narrow.", "r²SCAN+U can choose the wrong magnetic order, or give one to a crystal that really has none."], "values": {"sites": {"Cs": {"Vzz_1e21_V_per_m2": 4.8, "asymmetry": 0.52, "isotope": "133Cs", "quadrupole_coupling_size_MHz": 0.399, "highest_NQR_line_MHz": 0.083}, "Fe1": {"Vzz_1e21_V_per_m2": -1.79, "asymmetry": 0.7}, "Fe2": {"Vzz_1e21_V_per_m2": -4.04, "asymmetry": 0.63}, "P1": {"Vzz_1e21_V_per_m2": -5.97, "asymmetry": 0.72}, "P2": {"Vzz_1e21_V_per_m2": -6.85, "asymmetry": 0.6}, "P3": {"Vzz_1e21_V_per_m2": -6.54, "asymmetry": 0.73}, "P4": {"Vzz_1e21_V_per_m2": 6.21, "asymmetry": 0.09}, "P5": {"Vzz_1e21_V_per_m2": 6.2, "asymmetry": 0.12}, "O1": {"Vzz_1e21_V_per_m2": 9.22, "asymmetry": 0.34, "Vzz_axis": "towards a neighbouring P", "isotope": "17O", "quadrupole_coupling_size_MHz": 5.71, "highest_NQR_line_MHz": 1.67}, "O2": {"Vzz_1e21_V_per_m2": 8.42, "asymmetry": 0.44, "Vzz_axis": "towards a neighbouring P", "isotope": "17O", "quadrupole_coupling_size_MHz": 5.21, "highest_NQR_line_MHz": 1.51}, "O3": {"Vzz_1e21_V_per_m2": 9.03, "asymmetry": 0.22, "Vzz_axis": "towards a neighbouring P", "isotope": "17O", "quadrupole_coupling_size_MHz": 5.59, "highest_NQR_line_MHz": 1.66}, "O4": {"Vzz_1e21_V_per_m2": 8.86, "asymmetry": 0.34, "Vzz_axis": "towards a neighbouring P", "isotope": "17O", "quadrupole_coupling_size_MHz": 5.49, "highest_NQR_line_MHz": 1.61}, "O5": {"Vzz_1e21_V_per_m2": 9.13, "asymmetry": 0.19, "Vzz_axis": "at 13° to its shortest bond (to P)", "isotope": "17O", "quadrupole_coupling_size_MHz": 5.65, "highest_NQR_line_MHz": 1.68}, "O6": {"Vzz_1e21_V_per_m2": 13.4, "asymmetry": 0.46, "Vzz_axis": "at 24° to its shortest bond (to P)", "isotope": "17O", "quadrupole_coupling_size_MHz": 8.28, "highest_NQR_line_MHz": 2.39}, "O7": {"Vzz_1e21_V_per_m2": 13.2, "asymmetry": 0.41, "Vzz_axis": "at 24° to its shortest bond (to P)", "isotope": "17O", "quadrupole_coupling_size_MHz": 8.18, "highest_NQR_line_MHz": 2.38}, "O8": {"Vzz_1e21_V_per_m2": 13.0, "asymmetry": 0.48, "Vzz_axis": "at 27° to its shortest bond (to P)", "isotope": "17O", "quadrupole_coupling_size_MHz": 8.08, "highest_NQR_line_MHz": 2.33}, "O9": {"Vzz_1e21_V_per_m2": 9.99, "asymmetry": 0.07, "Vzz_axis": "towards a neighbouring P", "isotope": "17O", "quadrupole_coupling_size_MHz": 6.19, "highest_NQR_line_MHz": 1.85}, "O10": {"Vzz_1e21_V_per_m2": 13.0, "asymmetry": 0.48, "Vzz_axis": "at 26° to its shortest bond (to P)", "isotope": "17O", "quadrupole_coupling_size_MHz": 8.06, "highest_NQR_line_MHz": 2.32}, "O11": {"Vzz_1e21_V_per_m2": 9.65, "asymmetry": 0.28, "Vzz_axis": "towards a neighbouring P", "isotope": "17O", "quadrupole_coupling_size_MHz": 5.97, "highest_NQR_line_MHz": 1.76}, "O12": {"Vzz_1e21_V_per_m2": 9.27, "asymmetry": 0.21, "Vzz_axis": "towards a neighbouring P", "isotope": "17O", "quadrupole_coupling_size_MHz": 5.74, "highest_NQR_line_MHz": 1.71}, "O13": {"Vzz_1e21_V_per_m2": 8.94, "asymmetry": 0.42, "Vzz_axis": "towards a neighbouring P", "isotope": "17O", "quadrupole_coupling_size_MHz": 5.53, "highest_NQR_line_MHz": 1.61}, "O14": {"Vzz_1e21_V_per_m2": 10.2, "asymmetry": 0.05, "Vzz_axis": "towards a neighbouring P", "isotope": "17O", "quadrupole_coupling_size_MHz": 6.34, "highest_NQR_line_MHz": 1.9}, "O15": {"Vzz_1e21_V_per_m2": 9.15, "asymmetry": 0.3, "Vzz_axis": "at 12° to its shortest bond (to P)", "isotope": "17O", "quadrupole_coupling_size_MHz": 5.66, "highest_NQR_line_MHz": 1.67}, "O16": {"Vzz_1e21_V_per_m2": 9.66, "asymmetry": 0.22, "Vzz_axis": "towards a neighbouring P", "isotope": "17O", "quadrupole_coupling_size_MHz": 5.98, "highest_NQR_line_MHz": 1.78}}}, "structure": {"cell": {"a": 7.554, "b": 9.416, "c": 10.333, "beta": 112.08}, "sites": [["Cs", "2a", -0.0084, 0.1975, -0.0045], ["Fe", "2a", 0.0561, 0.3694, 0.5995], ["Fe", "2a", 0.6128, 0.1407, 0.2069], ["P", "2a", 0.3734, 0.14, 0.6115], ["P", "2a", 0.4198, 0.2962, 0.8662], ["P", "2a", 0.4727, 0.4581, 0.2278], ["P", "2a", 0.7065, 0.1268, 0.5404], ["P", "2a", 0.8663, 0.4171, 0.2661], ["O", "2a", 0.1776, 0.2009, 0.5453], ["O", "2a", 0.2061, 0.3, 0.8038], ["O", "2a", 0.3029, 0.4807, 0.6142], ["O", "2a", 0.3783, 0.0178, 0.1357], ["O", "2a", 0.471, 0.3028, 0.2586], ["O", "2a", 0.4929, 0.2148, 0.7586], ["O", "2a", 0.4933, 0.1815, 0.5218], ["O", "2a", 0.5056, 0.4524, 0.8684], ["O", "2a", 0.5157, 0.2331, 0.0063], ["O", "2a", 0.6584, 0.4939, 0.1971], ["O", "2a", 0.6886, 0.0679, 0.3994], ["O", "2a", 0.7564, 0.0116, 0.6515], ["O", "2a", 0.8375, 0.2581, 0.2488], ["O", "2a", 0.8334, 0.2555, 0.5871], ["O", "2a", 0.9446, 0.4632, 0.4172], ["O", "2a", 0.9776, 0.4682, 0.1813]], "relaxed_in": "r²SCAN+U (U = 2.5 eV on Fe)", "starting_structure": "a calculated one from the Materials Project"}, "ground_state": {"method": "r²SCAN+U", "program": "dft", "energy_above_hull_meV_per_atom": 0, "magnetic_order": "antiferromagnetic"}, "notes_on_the_results": {"notes": ["By Löwdin's projections, O6's p orbital along the axis of Vzz holds 1.48 electrons, and the two across it 1.80 each on average; O7's p orbital along the axis of Vzz holds 1.48 electrons, and the two across it 1.80 each on average; O8's p orbital along the axis of Vzz holds 1.47 electrons, and the two across it 1.79 each on average. These counts move charge from anions to cations, so they compare only between sites with like neighbours, and to about 0.03 electron. In our tests such counts followed large changes of a gradient, but not always those of about 10%."]}, "run_times": {"this_property": ["r²SCAN+U single point with electric field gradients (48 atoms, 60 k-points, spin-polarised): 3.0 min on 16 vCPUs (AMD EPYC).", "r²SCAN+U single point (48 atoms, 60 k-points, spin-polarised): 4.7 min on 16 vCPUs (AMD EPYC).", "Together these used 2.1 vCPU-hours."]}}